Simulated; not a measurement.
{"formula": "Ca2LaPaO6", "space_group": "R3", "property": "refractive index and optical absorption", "method": {"name": "r²SCAN by independent particles, moved to HSE06's gap, without excitons, local fields, phonons or spin–orbit coupling", "program": "dft", "known_error": "In our tests on 54 crystals with direct gaps over 1.2 eV, it missed the refractive index measured below the gap by 3% on average, while Abbe numbers were about a quarter too high, and absorption near the edge was often only half the measured."}, "notes": ["The onsets share the error of HSE06's gap. In our three tests on gaps that end in an empty f level, HSE06 without spin–orbit coupling lay 0 to 1.1 eV above the measured optical gap.", "Coordinates of k are in the reciprocal axes of the conventional cell.", "The remaining notes are on the crystal's structure and ground state.", "Few compounds of Pa have been made, so a missing competing phase is likelier than usual.", "Where empty 5f levels set the gap, that in r²SCAN can be far narrower than a hybrid functional's, and we haven't tested it against measurement.", "With spin–orbit coupling a gap in r²SCAN is usually too narrow, so it needn't be nearer the real one than the gap without."], "caution": "Some of these results are doubtful; see the notes after them.", "values": {"refractive_index_at_long_wavelengths": 1.9, "electronic_permittivity": 3.61, "refractive_index_at_589_nm": 1.93, "refractive_index_at_589_nm_by_polarisation": {"across c": 1.94, "along c": 1.92}, "birefringence_at_long_wavelengths": 0.017, "birefringence_at_589_nm": 0.017, "abbe_number": 42, "onset_of_direct_absorption_at_1_per_μm_eV": 5.49, "onset_above_band_gap_eV": 0.08, "onset_of_direct_absorption_at_10_per_μm_eV": 6.08, "direct_absorption_at_589_nm_per_μm": 0, "efficiency_of_an_ideal_solar_cell_0.5_μm_thick_by_direct_absorption_percent": 0.0}, "structure": {"cell": {"a": 5.95, "c": 15.353}, "sites": [["Ca", "3a", 0, 0, 0], ["Ca", "3a", 0, 0, 0.4934], ["La", "3a", 0, 0, 0.219], ["Pa", "3a", 0, 0, 0.7085], ["O", "9b", 0.0408, 0.3472, 0.7726], ["O", "9b", 0.0548, 0.6647, 0.2801]], "relaxed_in": "r²SCAN", "starting_structure": "a calculated one from the Alexandria database"}, "ground_state": {"method": "r²SCAN", "program": "dft", "energy_above_hull_meV_per_atom": 77, "magnetic_order": "none"}, "notes_on_the_results": {"notes": ["Every transition is moved up by 1.58 eV, which makes the least direct gap 5.46 eV, as in HSE06. The band gap in HSE06 is 5.41 eV, and without phonons nothing is absorbed between the two.", "The transition across r²SCAN's least direct gap, at a point near k = (0.05, 0.43, 0.76), is weak: its Kane energy 2|p|²/m is 0.01 eV, as a mean over polarisations (0.02 across c and 0.00 along c). No transition at that point up to 3.0 eV higher has a mean Kane energy of 1 eV.", "The polarisations' onsets lie close together: their spread, from where one reaches 1 per μm to where all do, is 0.02 eV.", "Up to 12 eV, the mean ε₂, smoothed by 0.1 eV, has a peak of 5.7 at 8.7 eV.", "If p, d or f levels of Pa form a band edge, spin–orbit coupling mixes them, which can brighten a weak or forbidden transition, though not one that parity forbids. r²SCAN misplaces the f levels of La and Pa, so the transitions from or to them are unreliable.", "Spin–orbit coupling, which is left out, narrows the least direct gap by 0.28 eV, and may move the onsets by as much."]}, "run_times": {"this_property": ["HSE06 single point with band energies (10 atoms, 50 k-points, bands at 4 k-points): 60 s on 16 vCPUs (Intel Xeon).", "r²SCAN single point with independent-particle optics (10 atoms, 5×5×5 k-mesh, 107 bands, k·p interpolation between the k-points): 57 s on 4 vCPUs (Intel Xeon).", "r²SCAN single point with independent-particle optics (10 atoms, 5×5×5 k-mesh, 1 k-point for the optics, 53 empty bands): 23 s on 4 vCPUs (Intel Xeon).", "Together these used 21 vCPU-minutes."]}}